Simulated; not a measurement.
{"formula": "Rb2TlPuSe4", "space_group": "P2/m", "property": "magnetic ground state among collinear orders", "method": {"name": "r²SCAN+rVV10", "program": "dft", "known_error": "On compounds of Ce, Yb and the actinides in our tests, it told rightly whether a magnet has a net moment or is an antiferromagnet in 29 of 41, and gave moments to 30 of 43 that have no magnetic order."}, "notes": ["The moments are spins alone, and a site's is that within a sphere whose radius is about 0.4 of its atom's shortest bond.", "A label such as Se2 counts that element's sites, in the structure's order.", "The values with spin–orbit coupling rest on a further run, with no atom moved and the spins started along c. All the others leave it out. A small change in an actinide's spin doesn't show that the coupling matters little.", "The polarisation is averaged over about 0.1 eV.", "A partly filled 5f shell has several states in r²SCAN, and a calculation can end in one that is up to 0.1 eV per atom above the lowest, with another gap and another ranking of the magnetic orders.", "The moments on plutonium are the spins alone, without the orbital moment, which opposes the spin and is usually as large or larger. The real moments on plutonium, and their order, may be quite different, or they may vanish. With five 5f electrons plutonium's real moment is about 1 μB at most, and with six it is zero, so a larger spin here doesn't mean a larger real moment.", "r²SCAN puts the filled 5f levels of plutonium too high and the empty ones too low, which can close a gap, and then makes its magnetic order and spin polarisation unreliable.", "r²SCAN+rVV10 can give a metal moments that are too large, or that the real one lacks, and can choose the wrong order."], "caution": "Some of these results are doubtful; see the notes after them.", "structure": {"cell": {"a": 7.482, "b": 4.26, "c": 8.262, "beta": 107.92}, "sites": [["Rb", "1a", 0, 0, 0], ["Rb", "1e", 0.5, 0.5, 0], ["Tl", "1f", 0, 0.5, 0.5], ["Pu", "1g", 0.5, 0, 0.5], ["Se", "2m", 0.2415, 0, 0.6958], ["Se", "2n", 0.2804, 0.5, 0.2991]], "relaxed_in": "r²SCAN+rVV10", "starting_structure": "a calculated one from the Alexandria database"}, "values": {"magnetic_order": "ferromagnetic", "kind_of_order_is_decided_in_this_method": false, "net_moment_μB_per_formula_unit": 4.66, "magnetisation_T": 0.22, "site_moments_μB": {"Tl": 0.05, "Pu": 4.52, "Se2": -0.07}, "spin_polarisation_at_fermi_level_percent": 38, "with_spin_orbit": {"sizes_of_spin_moments_μB": {"Pu": 4.28}, "net_spin_moment_μB_per_formula_unit": 4.44}, "without_it_on_the_same_k_points": {"sizes_of_spin_moments_μB": {"Pu": 4.51}, "net_spin_moment_μB_per_formula_unit": 4.65}, "list_of_orders": [{"order": "spins opposed in none of the Pu–Pu pairs at 4.26 Å, none at 7.48 Å and all at 8.26 Å", "energy_meV_per_magnetic_atom": -0.7}, {"order": "parallel spins", "energy_meV_per_magnetic_atom": 0}, {"order": "spins opposed in none of the Pu–Pu pairs at 4.26 Å, all at 7.48 Å and none at 8.26 Å", "energy_meV_per_magnetic_atom": 9.1}, {"order": "spins opposed in none of the Pu–Pu pairs at 4.26 Å, all at 7.48 Å and half at 8.26 Å", "energy_meV_per_magnetic_atom": 9.2}, {"order": "spins opposed in all of the Pu–Pu pairs at 4.26 Å, none at 7.48 Å and none at 8.26 Å", "energy_meV_per_magnetic_atom": 12.7}]}, "ground_state": {"method": "r²SCAN+rVV10", "program": "dft", "energy_above_hull_meV_per_atom": 69}, "notes_on_the_results": {"notes": ["By their coarse meshes of k-points, the list's energies can be several meV off.", "The magnetic order is undecided, since the lowest states are too close to rank with confidence. One of them has opposed spins and no net moment, and the values are for another.", "This is the lowest state found from nine collinear starts. The list's distances and energies, per Pu, are from rougher runs with fewer k-points, on the structure relaxed from parallel spins. With the full k-points, and relaxed only where that promised a gain, the best other state lies 1.3 meV per Pu higher. The list leaves out further states, from +10.8 up.", "Spin–orbit coupling takes the ground state's density of states at the Fermi level from 0.29 to 0.53 per eV per atom. So large a change may come from a sharp peak, and is then unreliable."]}}